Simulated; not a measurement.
{"material": "amorphous Ti₀.₆Ta₀.₄O₁.₈₉N₀.₂₁ on GaN", "family": "amorphous insulators on GaN and silicon carbide", "design": {"channel": "GaN", "host": "Ti", "guest": "Ta", "share": 0.4, "nitrogen": 0.1}, "what": "one periodic stack of amorphous Ti₀.₆Ta₀.₄O₁.₈₉N₀.₂₁ and GaN(0001), with two interfaces", "formula": "Ga120Ta14Ti21H18N128O74", "method": "Quenched from the melt with the learned potential PET-MAD, and partly relaxed in r²SCAN with the channel's inner planes held. The barriers use this stack's line-up, HSE06 edges for the channel, and dielectric-dependent PBE0 edges for the vibrating glass. The channel is two mirrored halves, whose backs are capped with hydrogen and face each other across a gap.", "check_against_measurements": {"summary": "Barriers for holes were compared with 18 photoemission values from three groups, mostly of simple oxides on GaN. A change of insulator within one group's values was 0.63 eV off, against 1.03 eV for predicting no change, but among the metal oxides alone it was hardly better than predicting no change. Barriers for electrons failed the same check (1.6 eV off, no better than no change), and oxynitrides, the interface's own dipole and the other properties are unchecked.", "properties": {"barrier for holes": {"bar": "missed, with an error in a change of 0.63 eV, where 0.5 was allowed and predicting no change gives 1.03", "least_change_taken_as_resolved": "0.65 eV"}}, "failed": {"barrier for electrons": "an error in a change of 1.63 eV, against a bar of 0.50 and 1.60 for predicting no change"}}, "known_limit": "Against 12 measured cases on GaN and SiC, ten of this method's conduction edges were within about 0.8 eV, as often high as low. MgO's was about 3 eV too low, and that of an oxide of Al and Ti 1.5 eV too high. So a change in the barrier for electrons between insulators was no better than predicting none.", "caveats": ["By our own rule, a cell is partly crystallised if its cations' strongest Bragg peak is over half a perfect crystal's. Glassy ones have 0.15 to 0.4 of it, and some lie between.", "The hybrid's gaps of these glasses can miss those of real films by about 2 eV either way. Silica's is 9.9 eV against a measured 8.9 (Afanas'ev and Stesmans, 2000), and MgO's barriers on GaN are 2.3 eV for holes and 0.1 for electrons, against a measured 1.2 and 2.8 (Supardan and colleagues, 2019)."], "against_photoemission": "This very pair wasn't compared. In the check's TiO₂ on GaN, the insulator's conduction edge over the channel's valence edge is 0.53 eV above one group's measured value, and the barrier for holes is 0.34 eV above one group's measured value. Nitrogen moves the valence edge, and this design may miss by another amount.", "quench_ps": 13.8, "partly_crystallised": false, "strongest_bragg_peak_of_the_cations": 0.289, "barriers_ev": {"electrons": 0.833, "holes": 0.364}, "r2scan_gap_at_one_k_point_ev": 2.351, "largest_force_left_ev_angstrom": 0.128, "structure_from_learned_potential": {"lattice_angstrom": [[9.567, 5.524, 0.0], [-9.567, 5.524, 0.0], [0.0, 0.0, 46.208]], "sites_fractional": [["Ga", 0.9929, 0.496, 0.6062], ["Ga", 0.1574, 0.8342, 0.6054], ["Ga", 0.9943, 0.9997, 0.6067], ["Ga", 0.1586, 0.3279, 0.6068], ["Ga", 0.3215, 0.6651, 0.6112], ["Ga", 0.3329, 0.1616, 0.6103], ["Ga", 0.4948, 0.4991, 0.6082], ["Ga", 0.6598, 0.8295, 0.6068], ["Ga", 0.4948, 0.0076, 0.6061], ["Ga", 0.6591, 0.331, 0.6051], ["Ga", 0.8272, 0.6661, 0.6057], ["Ga", 0.8272, 0.1647, 0.6057], ["N", 0.1596, 0.6661, 0.5941], ["N", 0.3232, 0.9962, 0.5922], ["N", 0.1637, 0.1641, 0.5933], ["N", 0.3266, 0.5009, 0.5955], ["N", 0.4912, 0.8329, 0.5961], ["N", 0.4916, 0.3319, 0.594], ["N", 0.6599, 0.6644, 0.5928], ["N", 0.8261, 0.9968, 0.593], ["N", 0.6656, 0.1682, 0.591], ["N", 0.8289, 0.5007, 0.5925], ["N", 0.9905, 0.8325, 0.5921], ["N", 0.9951, 0.3315, 0.5924], ["Ga", 0.1663, 0.6667, 0.5514], ["Ga", 0.332, 0.0005, 0.5507], ["Ga", 0.1668, 0.1661, 0.5515], ["Ga", 0.3324, 0.5004, 0.5522], ["Ga", 0.4982, 0.8331, 0.5521], ["Ga", 0.4979, 0.3327, 0.5515], ["Ga", 0.6659, 0.6662, 0.5508], ["Ga", 0.8329, 0.9996, 0.5509], ["Ga", 0.6671, 0.1671, 0.55], ["Ga", 0.8331, 0.5003, 0.5506], ["Ga", 0.9988, 0.8335, 0.5505], ["Ga", 0.9996, 0.3329, 0.5507], ["N", 0.0, 0.5, 0.5371], ["N", 0.1667, 0.8333, 0.5371], ["N", 0.0, 0.0, 0.5371], ["N", 0.1667, 0.3333, 0.5371], ["N", 0.3333, 0.6667, 0.5371], ["N", 0.3333, 0.1667, 0.5371], ["N", 0.5, 0.5, 0.5371], ["N", 0.6667, 0.8333, 0.5371], ["N", 0.5, 0.0, 0.5371], ["N", 0.6667, 0.3333, 0.5371], ["N", 0.8333, 0.6667, 0.5371], ["N", 0.8333, 0.1667, 0.5371], ["Ga", 0.0, 0.5, 0.4948], ["Ga", 0.1667, 0.8333, 0.4948], ["Ga", 0.0, 0.0, 0.4948], ["Ga", 0.1667, 0.3333, 0.4948], ["Ga", 0.3333, 0.6667, 0.4948], ["Ga", 0.3333, 0.1667, 0.4948], ["Ga", 0.5, 0.5, 0.4948], ["Ga", 0.6667, 0.8333, 0.4948], ["Ga", 0.5, 0.0, 0.4948], ["Ga", 0.6667, 0.3333, 0.4948], ["Ga", 0.8333, 0.6667, 0.4948], ["Ga", 0.8333, 0.1667, 0.4948], ["N", 0.1667, 0.6667, 0.4809], ["N", 0.3333, 1.0, 0.4809], ["N", 0.1667, 0.1667, 0.4809], ["N", 0.3333, 0.5, 0.4809], ["N", 0.5, 0.8333, 0.4809], ["N", 0.5, 0.3333, 0.4809], ["N", 0.6667, 0.6667, 0.4809], ["N", 0.8333, 1.0, 0.4809], ["N", 0.6667, 0.1667, 0.4809], ["N", 0.8333, 0.5, 0.4809], ["N", 0.0, 0.8333, 0.4809], ["N", 1.0, 0.3333, 0.4809], ["Ga", 0.1667, 0.6667, 0.4386], ["Ga", 0.3333, 1.0, 0.4386], ["Ga", 0.1667, 0.1667, 0.4386], ["Ga", 0.3333, 0.5, 0.4386], ["Ga", 0.5, 0.8333, 0.4386], ["Ga", 0.5, 0.3333, 0.4386], ["Ga", 0.6667, 0.6667, 0.4386], ["Ga", 0.8333, 1.0, 0.4386], ["Ga", 0.6667, 0.1667, 0.4386], ["Ga", 0.8333, 0.5, 0.4386], ["Ga", 0.0, 0.8333, 0.4386], ["Ga", 1.0, 0.3333, 0.4386], ["N", 0.0, 0.5, 0.4247], ["N", 0.1667, 0.8333, 0.4247], ["N", 0.0, 0.0, 0.4247], ["N", 0.1667, 0.3333, 0.4247], ["N", 0.3333, 0.6667, 0.4247], ["N", 0.3333, 0.1667, 0.4247], ["N", 0.5, 0.5, 0.4247], ["N", 0.6667, 0.8333, 0.4247], ["N", 0.5, 0.0, 0.4247], ["N", 0.6667, 0.3333, 0.4247], ["N", 0.8333, 0.6667, 0.4247], ["N", 0.8333, 0.1667, 0.4247], ["Ga", 0.0, 0.5, 0.3824], ["Ga", 0.1667, 0.8333, 0.3824], ["Ga", 0.0, 0.0, 0.3824], ["Ga", 0.1667, 0.3333, 0.3824], ["Ga", 0.3333, 0.6667, 0.3824], ["Ga", 0.3333, 0.1667, 0.3824], ["Ga", 0.5, 0.5, 0.3824], ["Ga", 0.6667, 0.8333, 0.3824], ["Ga", 0.5, 0.0, 0.3824], ["Ga", 0.6667, 0.3333, 0.3824], ["Ga", 0.8333, 0.6667, 0.3824], ["Ga", 0.8333, 0.1667, 0.3824], ["N", 0.1667, 0.6667, 0.3685], ["N", 0.3333, 1.0, 0.3685], ["N", 0.1667, 0.1667, 0.3685], ["N", 0.3333, 0.5, 0.3685], ["N", 0.5, 0.8333, 0.3685], ["N", 0.5, 0.3333, 0.3685], ["N", 0.6667, 0.6667, 0.3685], ["N", 0.8333, 1.0, 0.3685], ["N", 0.6667, 0.1667, 0.3685], ["N", 0.8333, 0.5, 0.3685], ["N", 0.0, 0.8333, 0.3685], ["N", 1.0, 0.3333, 0.3685], ["H", 0.3333, 1.0, 0.3465], ["H", 0.1667, 0.1667, 0.3465], ["H", 0.3333, 0.5, 0.3465], ["H", 0.5, 0.8333, 0.3465], ["H", 0.6667, 0.6667, 0.3465], ["H", 0.6667, 0.1667, 0.3465], ["H", 0.8333, 0.5, 0.3465], ["H", 0.0, 0.8333, 0.3465], ["H", 1.0, 0.3333, 0.3465], ["Ga", 0.0038, 0.4945, 0.9968], ["Ga", 0.1594, 0.8278, 0.9976], ["Ga", 0.006, 0.002, 0.0043], ["Ga", 0.1658, 0.3303, 0.9979], ["Ga", 0.3446, 0.6719, 0.999], ["Ga", 0.3384, 0.1672, 0.0003], ["Ga", 0.4995, 0.498, 0.9991], ["Ga", 0.6748, 0.8446, 0.0017], ["Ga", 0.4989, 0.0006, 0.0003], ["Ga", 0.6702, 0.3342, 0.0011], ["Ga", 0.8318, 0.6651, 0.0012], ["Ga", 0.8202, 0.1388, 0.9991], ["N", 0.1713, 0.6667, 0.0116], ["N", 0.328, 0.9942, 0.0125], ["N", 0.1748, 0.1712, 0.0146], ["N", 0.3332, 0.5001, 0.0128], ["N", 0.5025, 0.8378, 0.0153], ["N", 0.5038, 0.3343, 0.0146], ["N", 0.6641, 0.6685, 0.0129], ["N", 0.8425, 0.998, 0.0183], ["N", 0.6676, 0.1648, 0.0132], ["N", 0.8396, 0.4999, 0.0132], ["N", 0.9993, 0.8289, 0.0144], ["N", 0.9915, 0.3201, 0.0109], ["Ga", 0.1676, 0.6669, 0.0549], ["Ga", 0.3321, 0.9987, 0.0556], ["Ga", 0.1685, 0.1686, 0.0564], ["Ga", 0.3333, 0.5001, 0.0554], ["Ga", 0.4997, 0.8336, 0.0567], ["Ga", 0.5003, 0.3337, 0.0564], ["Ga", 0.6658, 0.6669, 0.0559], ["Ga", 0.8342, 0.0003, 0.0585], ["Ga", 0.6672, 0.1663, 0.056], ["Ga", 0.835, 0.4999, 0.0558], ["Ga", 0.0003, 0.8324, 0.0566], ["Ga", 0.9988, 0.3312, 0.0546], ["N", 0.0, 0.5, 0.0701], ["N", 0.1667, 0.8333, 0.0701], ["N", 0.0, 0.0, 0.0701], ["N", 0.1667, 0.3333, 0.0701], ["N", 0.3333, 0.6667, 0.0701], ["N", 0.3333, 0.1667, 0.0701], ["N", 0.5, 0.5, 0.0701], ["N", 0.6667, 0.8333, 0.0701], ["N", 0.5, 0.0, 0.0701], ["N", 0.6667, 0.3333, 0.0701], ["N", 0.8333, 0.6667, 0.0701], ["N", 0.8333, 0.1667, 0.0701], ["Ga", 0.0, 0.5, 0.1124], ["Ga", 0.1667, 0.8333, 0.1124], ["Ga", 0.0, 0.0, 0.1124], ["Ga", 0.1667, 0.3333, 0.1124], ["Ga", 0.3333, 0.6667, 0.1124], ["Ga", 0.3333, 0.1667, 0.1124], ["Ga", 0.5, 0.5, 0.1124], ["Ga", 0.6667, 0.8333, 0.1124], ["Ga", 0.5, 0.0, 0.1124], ["Ga", 0.6667, 0.3333, 0.1124], ["Ga", 0.8333, 0.6667, 0.1124], ["Ga", 0.8333, 0.1667, 0.1124], ["N", 0.1667, 0.6667, 0.1263], ["N", 0.3333, 1.0, 0.1263], ["N", 0.1667, 0.1667, 0.1263], ["N", 0.3333, 0.5, 0.1263], ["N", 0.5, 0.8333, 0.1263], ["N", 0.5, 0.3333, 0.1263], ["N", 0.6667, 0.6667, 0.1263], ["N", 0.8333, 1.0, 0.1263], ["N", 0.6667, 0.1667, 0.1263], ["N", 0.8333, 0.5, 0.1263], ["N", 0.0, 0.8333, 0.1263], ["N", 1.0, 0.3333, 0.1263], ["Ga", 0.1667, 0.6667, 0.1686], ["Ga", 0.3333, 1.0, 0.1686], ["Ga", 0.1667, 0.1667, 0.1686], ["Ga", 0.3333, 0.5, 0.1686], ["Ga", 0.5, 0.8333, 0.1686], ["Ga", 0.5, 0.3333, 0.1686], ["Ga", 0.6667, 0.6667, 0.1686], ["Ga", 0.8333, 1.0, 0.1686], ["Ga", 0.6667, 0.1667, 0.1686], ["Ga", 0.8333, 0.5, 0.1686], ["Ga", 0.0, 0.8333, 0.1686], ["Ga", 1.0, 0.3333, 0.1686], ["N", 0.0, 0.5, 0.1825], ["N", 0.1667, 0.8333, 0.1825], ["N", 0.0, 0.0, 0.1825], ["N", 0.1667, 0.3333, 0.1825], ["N", 0.3333, 0.6667, 0.1825], ["N", 0.3333, 0.1667, 0.1825], ["N", 0.5, 0.5, 0.1825], ["N", 0.6667, 0.8333, 0.1825], ["N", 0.5, 0.0, 0.1825], ["N", 0.6667, 0.3333, 0.1825], ["N", 0.8333, 0.6667, 0.1825], ["N", 0.8333, 0.1667, 0.1825], ["Ga", 0.0, 0.5, 0.2248], ["Ga", 0.1667, 0.8333, 0.2248], ["Ga", 0.0, 0.0, 0.2248], ["Ga", 0.1667, 0.3333, 0.2248], ["Ga", 0.3333, 0.6667, 0.2248], ["Ga", 0.3333, 0.1667, 0.2248], ["Ga", 0.5, 0.5, 0.2248], ["Ga", 0.6667, 0.8333, 0.2248], ["Ga", 0.5, 0.0, 0.2248], ["Ga", 0.6667, 0.3333, 0.2248], ["Ga", 0.8333, 0.6667, 0.2248], ["Ga", 0.8333, 0.1667, 0.2248], ["N", 0.1667, 0.6667, 0.2387], ["N", 0.3333, 1.0, 0.2387], ["N", 0.1667, 0.1667, 0.2387], ["N", 0.3333, 0.5, 0.2387], ["N", 0.5, 0.8333, 0.2387], ["N", 0.5, 0.3333, 0.2387], ["N", 0.6667, 0.6667, 0.2387], ["N", 0.8333, 1.0, 0.2387], ["N", 0.6667, 0.1667, 0.2387], ["N", 0.8333, 0.5, 0.2387], ["N", 0.0, 0.8333, 0.2387], ["N", 1.0, 0.3333, 0.2387], ["H", 0.3333, 1.0, 0.2608], ["H", 0.1667, 0.1667, 0.2608], ["H", 0.3333, 0.5, 0.2608], ["H", 0.5, 0.8333, 0.2608], ["H", 0.6667, 0.6667, 0.2608], ["H", 0.6667, 0.1667, 0.2608], ["H", 0.8333, 0.5, 0.2608], ["H", 0.0, 0.8333, 0.2608], ["H", 1.0, 0.3333, 0.2608], ["O", 0.2947, 0.838, 0.6927], ["Ti", 0.0188, 0.9865, 0.7371], ["O", 0.9127, 0.3697, 0.7967], ["O", 0.9753, 0.4718, 0.6463], ["O", 0.1078, 0.8168, 0.9564], ["N", 0.0026, 0.3485, 0.9051], ["O", 0.1069, 0.4466, 0.6925], ["Ti", 0.5343, 0.1818, 0.9341], ["O", 0.518, 0.5287, 0.6473], ["Ti", 0.8338, 0.484, 0.6698], ["N", 0.3401, 0.8849, 0.7908], ["N", 0.196, 0.3418, 0.9573], ["Ta", 0.8422, 0.3311, 0.8889], ["O", 0.6879, 0.9814, 0.709], ["N", 0.7189, 0.9715, 0.9686], ["N", 0.8089, 0.3294, 0.6887], ["O", 0.0808, 0.3408, 0.7496], ["Ta", 0.7359, 0.7856, 0.8838], ["O", 0.5278, 0.1295, 0.6964], ["Ti", 0.7068, 0.9926, 0.7494], ["O", 0.2779, 0.1743, 0.6478], ["O", 0.1841, 0.1134, 0.7531], ["O", 0.369, 0.4358, 0.7491], ["Ta", 0.7719, 0.9869, 0.6717], ["O", 0.6197, 0.9539, 0.8225], ["Ti", 0.776, 0.5351, 0.8381], ["O", 0.6896, 0.2118, 0.9142], ["O", 0.4997, 0.0157, 0.9582], ["O", 0.707, 0.1426, 0.7669], ["O", 0.1804, 0.631, 0.9116], ["O", 0.6671, 0.588, 0.7505], ["Ta", 0.2708, 1.0, 0.883], ["O", 0.5158, 0.2843, 0.7465], ["O", 0.1287, 0.8614, 0.644], ["O", 0.1076, 0.6803, 0.7601], ["O", 0.6613, 0.3358, 0.9607], ["O", 0.5014, 0.1121, 0.8304], ["O", 0.803, 0.6873, 0.8601], ["O", 0.633, 0.8163, 0.7635], ["O", 0.1817, 0.4109, 0.8056], ["O", 0.278, 0.6571, 0.6506], ["Ti", 0.6638, 0.4447, 0.7318], ["Ta", 0.5644, 0.8874, 0.9441], ["O", 0.8015, 0.641, 0.9615], ["O", 0.6895, 0.3649, 0.6447], ["O", 0.974, 0.9921, 0.6474], ["Ti", 0.4802, 0.4919, 0.8779], ["O", 0.3634, 0.7083, 0.8334], ["Ta", 0.0541, 0.9405, 0.9324], ["O", 0.8901, 0.0347, 0.7476], ["O", 0.6264, 0.8575, 0.9087], ["O", 0.5526, 0.6685, 0.8654], ["O", 0.8198, 0.944, 0.86], ["O", 0.3221, 0.1574, 0.8592], ["Ta", 0.1433, 0.172, 0.6715], ["Ti", 0.932, 0.6494, 0.7675], ["O", 0.5333, 0.6458, 0.7045], ["O", 0.4276, 0.7193, 0.9611], ["Ti", 0.2166, 0.4354, 0.7242], ["Ti", 0.4794, 0.9496, 0.7], ["O", 0.8854, 0.6317, 0.8049], ["Ta", 0.3293, 0.3127, 0.9381], ["O", 0.2923, 0.8897, 0.8558], ["O", 0.2771, 0.6301, 0.7213], ["O", 0.8214, 0.8306, 0.6888], ["O", 0.3636, 0.1761, 0.9603], ["O", 0.8821, 0.8641, 0.914], ["O", 0.7019, 0.523, 0.6932], ["Ta", 0.3063, 0.7614, 0.7596], ["O", 0.3757, 0.2634, 0.7996], ["Ti", 0.0199, 0.2965, 0.7881], ["O", 0.9512, 0.1422, 0.6888], ["Ti", 0.0501, 0.6454, 0.9308], ["O", 0.6414, 0.5971, 0.9081], ["N", 0.8038, 0.1519, 0.6468], ["O", 0.9598, 0.8151, 0.7503], ["O", 0.091, 0.9909, 0.697], ["N", 0.8127, 0.4597, 0.7518], ["O", 0.9274, 0.1305, 0.8079], ["Ta", 0.4263, 0.9104, 0.8259], ["O", 0.5792, 0.4214, 0.8557], ["O", 0.5162, 0.326, 0.9159], ["O", 0.4691, 0.905, 0.7394], ["O", 0.2367, 0.302, 0.7006], ["O", 0.1079, 0.8468, 0.9012], ["Ti", 0.1925, 0.6497, 0.6838], ["O", 0.5243, 0.5786, 0.8002], ["Ti", 0.7945, 0.0596, 0.8364], ["Ti", 0.6346, 0.1782, 0.6633], ["O", 0.8371, 0.6743, 0.6469], ["O", 0.8631, 0.4666, 0.859], ["O", 0.346, 0.4338, 0.8492], ["O", 0.8507, 0.5107, 0.9159], ["O", 0.1102, 0.2927, 0.646], ["Ti", 0.1464, 0.4581, 0.9289], ["O", 0.3365, 0.4326, 0.907], ["O", 0.009, 0.6672, 0.6865], ["O", 0.6618, 0.3654, 0.8099], ["O", 0.4995, 0.4655, 0.9591], ["N", 0.0485, 0.5187, 0.9568], ["Ti", 0.4706, 0.2557, 0.8318], ["O", 0.3574, 0.6398, 0.7762], ["O", 0.8016, 0.1944, 0.8598], ["O", 0.5763, 0.9683, 0.6647], ["O", 0.4147, 0.0405, 0.9076], ["O", 0.1955, 0.1102, 0.9151], ["Ta", 0.3583, 0.5509, 0.8189], ["Ti", 0.9513, 0.3082, 0.6714], ["Ti", 0.7443, 0.3162, 0.7809], ["O", 0.6746, 0.8151, 0.6472], ["Ta", 0.6407, 0.649, 0.6756], ["O", 0.4939, 0.1197, 0.6361], ["Ti", 0.3538, 0.2669, 0.7614], ["Ta", 0.9931, 0.8228, 0.6712], ["O", 0.0162, 0.0108, 0.9649], ["Ti", 0.533, 0.6288, 0.762], ["Ta", 0.6896, 0.5004, 0.9357]]}, "structure_after_r2scan": {"lattice_angstrom": [[9.567, 5.524, 0.0], [-9.567, 5.524, 0.0], [0.0, 0.0, 46.208]], "sites_fractional": [["Ga", 0.9972, 0.4971, 0.6064], ["Ga", 0.163, 0.8366, 0.6056], ["Ga", 0.9979, 0.0008, 0.6072], ["Ga", 0.163, 0.33, 0.6072], ["Ga", 0.3258, 0.6669, 0.6117], ["Ga", 0.3331, 0.1642, 0.6093], ["Ga", 0.4997, 0.5006, 0.6079], ["Ga", 0.6653, 0.8309, 0.6069], ["Ga", 0.499, 0.0084, 0.6063], ["Ga", 0.6639, 0.3323, 0.606], ["Ga", 0.8328, 0.6678, 0.6061], ["Ga", 0.8311, 0.1657, 0.6066], ["N", 0.1639, 0.6676, 0.5944], ["N", 0.3288, 0.9999, 0.5924], ["N", 0.1658, 0.1657, 0.5933], ["N", 0.3309, 0.5027, 0.5958], ["N", 0.4957, 0.8337, 0.5964], ["N", 0.4962, 0.3324, 0.5941], ["N", 0.6653, 0.6658, 0.5927], ["N", 0.8306, 0.9985, 0.5931], ["N", 0.6696, 0.1698, 0.5914], ["N", 0.8329, 0.5015, 0.5929], ["N", 0.9958, 0.8346, 0.5924], ["N", 0.999, 0.3324, 0.5928], ["Ga", 0.1668, 0.6668, 0.5516], ["Ga", 0.3327, 0.0009, 0.5508], ["Ga", 0.1668, 0.1664, 0.5514], ["Ga", 0.3329, 0.5007, 0.5523], ["Ga", 0.4988, 0.833, 0.5522], ["Ga", 0.4988, 0.3328, 0.5516], ["Ga", 0.6667, 0.6664, 0.5509], ["Ga", 0.8334, 0.0, 0.5511], ["Ga", 0.6677, 0.1674, 0.5503], ["Ga", 0.8335, 0.5003, 0.5509], ["Ga", 0.9992, 0.8338, 0.5506], ["Ga", 0.9998, 0.3328, 0.5509], ["N", 0.0, 0.5, 0.5371], ["N", 0.1667, 0.8333, 0.5371], ["N", 0.0, 0.0, 0.5371], ["N", 0.1667, 0.3333, 0.5371], ["N", 0.3333, 0.6667, 0.5371], ["N", 0.3333, 0.1667, 0.5371], ["N", 0.5, 0.5, 0.5371], ["N", 0.6667, 0.8333, 0.5371], ["N", 0.5, 0.0, 0.5371], ["N", 0.6667, 0.3333, 0.5371], ["N", 0.8333, 0.6667, 0.5371], ["N", 0.8333, 0.1667, 0.5371], ["Ga", 0.0, 0.5, 0.4948], ["Ga", 0.1667, 0.8333, 0.4948], ["Ga", 0.0, 0.0, 0.4948], ["Ga", 0.1667, 0.3333, 0.4948], ["Ga", 0.3333, 0.6667, 0.4948], ["Ga", 0.3333, 0.1667, 0.4948], ["Ga", 0.5, 0.5, 0.4948], ["Ga", 0.6667, 0.8333, 0.4948], ["Ga", 0.5, 0.0, 0.4948], ["Ga", 0.6667, 0.3333, 0.4948], ["Ga", 0.8333, 0.6667, 0.4948], ["Ga", 0.8333, 0.1667, 0.4948], ["N", 0.1667, 0.6667, 0.4809], ["N", 0.3333, 1.0, 0.4809], ["N", 0.1667, 0.1667, 0.4809], ["N", 0.3333, 0.5, 0.4809], ["N", 0.5, 0.8333, 0.4809], ["N", 0.5, 0.3333, 0.4809], ["N", 0.6667, 0.6667, 0.4809], ["N", 0.8333, 1.0, 0.4809], ["N", 0.6667, 0.1667, 0.4809], ["N", 0.8333, 0.5, 0.4809], ["N", 0.0, 0.8333, 0.4809], ["N", 1.0, 0.3333, 0.4809], ["Ga", 0.1667, 0.6667, 0.4386], ["Ga", 0.3333, 1.0, 0.4386], ["Ga", 0.1667, 0.1667, 0.4386], ["Ga", 0.3333, 0.5, 0.4386], ["Ga", 0.5, 0.8333, 0.4386], ["Ga", 0.5, 0.3333, 0.4386], ["Ga", 0.6667, 0.6667, 0.4386], ["Ga", 0.8333, 1.0, 0.4386], ["Ga", 0.6667, 0.1667, 0.4386], ["Ga", 0.8333, 0.5, 0.4386], ["Ga", 0.0, 0.8333, 0.4386], ["Ga", 1.0, 0.3333, 0.4386], ["N", 0.0, 0.5, 0.4247], ["N", 0.1667, 0.8333, 0.4247], ["N", 0.0, 0.0, 0.4247], ["N", 0.1667, 0.3333, 0.4247], ["N", 0.3333, 0.6667, 0.4247], ["N", 0.3333, 0.1667, 0.4247], ["N", 0.5, 0.5, 0.4247], ["N", 0.6667, 0.8333, 0.4247], ["N", 0.5, 0.0, 0.4247], ["N", 0.6667, 0.3333, 0.4247], ["N", 0.8333, 0.6667, 0.4247], ["N", 0.8333, 0.1667, 0.4247], ["Ga", 0.0, 0.5, 0.3824], ["Ga", 0.1667, 0.8333, 0.3824], ["Ga", 0.0, 0.0, 0.3824], ["Ga", 0.1667, 0.3333, 0.3824], ["Ga", 0.3333, 0.6667, 0.3824], ["Ga", 0.3333, 0.1667, 0.3824], ["Ga", 0.5, 0.5, 0.3824], ["Ga", 0.6667, 0.8333, 0.3824], ["Ga", 0.5, 0.0, 0.3824], ["Ga", 0.6667, 0.3333, 0.3824], ["Ga", 0.8333, 0.6667, 0.3824], ["Ga", 0.8333, 0.1667, 0.3824], ["N", 0.1667, 0.6667, 0.3685], ["N", 0.3333, 1.0, 0.3685], ["N", 0.1667, 0.1667, 0.3685], ["N", 0.3333, 0.5, 0.3685], ["N", 0.5, 0.8333, 0.3685], ["N", 0.5, 0.3333, 0.3685], ["N", 0.6667, 0.6667, 0.3685], ["N", 0.8333, 1.0, 0.3685], ["N", 0.6667, 0.1667, 0.3685], ["N", 0.8333, 0.5, 0.3685], ["N", 0.0, 0.8333, 0.3685], ["N", 1.0, 0.3333, 0.3685], ["H", 0.3333, 1.0, 0.3465], ["H", 0.1667, 0.1667, 0.3465], ["H", 0.3333, 0.5, 0.3465], ["H", 0.5, 0.8333, 0.3465], ["H", 0.6667, 0.6667, 0.3465], ["H", 0.6667, 0.1667, 0.3465], ["H", 0.8333, 0.5, 0.3465], ["H", 0.0, 0.8333, 0.3465], ["H", 1.0, 0.3333, 0.3465], ["Ga", 0.0059, 0.4964, 0.9968], ["Ga", 0.1598, 0.8283, 0.9976], ["Ga", 0.0068, 0.002, 0.0037], ["Ga", 0.1673, 0.3314, 0.9983], ["Ga", 0.3453, 0.6731, 0.999], ["Ga", 0.3396, 0.168, 0.0003], ["Ga", 0.5005, 0.4987, 0.9993], ["Ga", 0.6752, 0.845, 0.0015], ["Ga", 0.4998, 0.0012, 0.0001], ["Ga", 0.6711, 0.3353, 0.001], ["Ga", 0.8325, 0.6664, 0.0014], ["Ga", 0.8211, 0.1401, 0.9989], ["N", 0.1725, 0.6681, 0.0119], ["N", 0.3292, 0.995, 0.0125], ["N", 0.1755, 0.1711, 0.0145], ["N", 0.3348, 0.5017, 0.0129], ["N", 0.5033, 0.8387, 0.0153], ["N", 0.5048, 0.3351, 0.0147], ["N", 0.6648, 0.6694, 0.0131], ["N", 0.8436, 0.999, 0.0178], ["N", 0.6683, 0.1656, 0.0131], ["N", 0.8407, 0.501, 0.0132], ["N", 0.0002, 0.8296, 0.0146], ["N", 0.9929, 0.3216, 0.011], ["Ga", 0.1678, 0.6673, 0.0549], ["Ga", 0.3321, 0.9987, 0.0555], ["Ga", 0.1685, 0.1684, 0.0563], ["Ga", 0.3335, 0.5005, 0.0555], ["Ga", 0.4998, 0.8337, 0.0566], ["Ga", 0.5004, 0.3337, 0.0564], ["Ga", 0.6658, 0.6671, 0.0559], ["Ga", 0.8344, 0.0004, 0.0582], ["Ga", 0.6672, 0.1663, 0.0559], ["Ga", 0.8352, 0.5001, 0.0557], ["Ga", 0.0004, 0.8326, 0.0566], ["Ga", 0.9987, 0.3313, 0.0546], ["N", 0.0, 0.5, 0.0701], ["N", 0.1667, 0.8333, 0.0701], ["N", 0.0, 0.0, 0.0701], ["N", 0.1667, 0.3333, 0.0701], ["N", 0.3333, 0.6667, 0.0701], ["N", 0.3333, 0.1667, 0.0701], ["N", 0.5, 0.5, 0.0701], ["N", 0.6667, 0.8333, 0.0701], ["N", 0.5, 0.0, 0.0701], ["N", 0.6667, 0.3333, 0.0701], ["N", 0.8333, 0.6667, 0.0701], ["N", 0.8333, 0.1667, 0.0701], ["Ga", 0.0, 0.5, 0.1124], ["Ga", 0.1667, 0.8333, 0.1124], ["Ga", 0.0, 0.0, 0.1124], ["Ga", 0.1667, 0.3333, 0.1124], ["Ga", 0.3333, 0.6667, 0.1124], ["Ga", 0.3333, 0.1667, 0.1124], ["Ga", 0.5, 0.5, 0.1124], ["Ga", 0.6667, 0.8333, 0.1124], ["Ga", 0.5, 0.0, 0.1124], ["Ga", 0.6667, 0.3333, 0.1124], ["Ga", 0.8333, 0.6667, 0.1124], ["Ga", 0.8333, 0.1667, 0.1124], ["N", 0.1667, 0.6667, 0.1263], ["N", 0.3333, 1.0, 0.1263], ["N", 0.1667, 0.1667, 0.1263], ["N", 0.3333, 0.5, 0.1263], ["N", 0.5, 0.8333, 0.1263], ["N", 0.5, 0.3333, 0.1263], ["N", 0.6667, 0.6667, 0.1263], ["N", 0.8333, 1.0, 0.1263], ["N", 0.6667, 0.1667, 0.1263], ["N", 0.8333, 0.5, 0.1263], ["N", 0.0, 0.8333, 0.1263], ["N", 1.0, 0.3333, 0.1263], ["Ga", 0.1667, 0.6667, 0.1686], ["Ga", 0.3333, 1.0, 0.1686], ["Ga", 0.1667, 0.1667, 0.1686], ["Ga", 0.3333, 0.5, 0.1686], ["Ga", 0.5, 0.8333, 0.1686], ["Ga", 0.5, 0.3333, 0.1686], ["Ga", 0.6667, 0.6667, 0.1686], ["Ga", 0.8333, 1.0, 0.1686], ["Ga", 0.6667, 0.1667, 0.1686], ["Ga", 0.8333, 0.5, 0.1686], ["Ga", 0.0, 0.8333, 0.1686], ["Ga", 1.0, 0.3333, 0.1686], ["N", 0.0, 0.5, 0.1825], ["N", 0.1667, 0.8333, 0.1825], ["N", 0.0, 0.0, 0.1825], ["N", 0.1667, 0.3333, 0.1825], ["N", 0.3333, 0.6667, 0.1825], ["N", 0.3333, 0.1667, 0.1825], ["N", 0.5, 0.5, 0.1825], ["N", 0.6667, 0.8333, 0.1825], ["N", 0.5, 0.0, 0.1825], ["N", 0.6667, 0.3333, 0.1825], ["N", 0.8333, 0.6667, 0.1825], ["N", 0.8333, 0.1667, 0.1825], ["Ga", 0.0, 0.5, 0.2248], ["Ga", 0.1667, 0.8333, 0.2248], ["Ga", 0.0, 0.0, 0.2248], ["Ga", 0.1667, 0.3333, 0.2248], ["Ga", 0.3333, 0.6667, 0.2248], ["Ga", 0.3333, 0.1667, 0.2248], ["Ga", 0.5, 0.5, 0.2248], ["Ga", 0.6667, 0.8333, 0.2248], ["Ga", 0.5, 0.0, 0.2248], ["Ga", 0.6667, 0.3333, 0.2248], ["Ga", 0.8333, 0.6667, 0.2248], ["Ga", 0.8333, 0.1667, 0.2248], ["N", 0.1667, 0.6667, 0.2387], ["N", 0.3333, 1.0, 0.2387], ["N", 0.1667, 0.1667, 0.2387], ["N", 0.3333, 0.5, 0.2387], ["N", 0.5, 0.8333, 0.2387], ["N", 0.5, 0.3333, 0.2387], ["N", 0.6667, 0.6667, 0.2387], ["N", 0.8333, 1.0, 0.2387], ["N", 0.6667, 0.1667, 0.2387], ["N", 0.8333, 0.5, 0.2387], ["N", 0.0, 0.8333, 0.2387], ["N", 1.0, 0.3333, 0.2387], ["H", 0.3333, 1.0, 0.2608], ["H", 0.1667, 0.1667, 0.2608], ["H", 0.3333, 0.5, 0.2608], ["H", 0.5, 0.8333, 0.2608], ["H", 0.6667, 0.6667, 0.2608], ["H", 0.6667, 0.1667, 0.2608], ["H", 0.8333, 0.5, 0.2608], ["H", 0.0, 0.8333, 0.2608], ["H", 1.0, 0.3333, 0.2608], ["O", 0.3156, 0.8363, 0.6979], ["Ti", 0.0472, 0.9936, 0.7378], ["O", 0.9335, 0.3915, 0.7979], ["O", 0.9841, 0.471, 0.6466], ["O", 0.1094, 0.8152, 0.9567], ["N", 0.0072, 0.349, 0.9061], ["O", 0.1216, 0.4516, 0.6946], ["Ti", 0.5378, 0.1841, 0.9339], ["O", 0.531, 0.5289, 0.6468], ["Ti", 0.8422, 0.4816, 0.67], ["N", 0.3573, 0.8973, 0.7906], ["N", 0.1979, 0.3417, 0.958], ["Ta", 0.8498, 0.3393, 0.8895], ["O", 0.7168, 0.9866, 0.7112], ["N", 0.7147, 0.9678, 0.9683], ["N", 0.8254, 0.3339, 0.6897], ["O", 0.1079, 0.3493, 0.7543], ["Ta", 0.7356, 0.785, 0.8828], ["O", 0.5489, 0.1247, 0.6988], ["Ti", 0.7363, 0.0014, 0.7514], ["O", 0.2915, 0.1783, 0.6478], ["O", 0.2135, 0.121, 0.7529], ["O", 0.3931, 0.4504, 0.7508], ["Ta", 0.7931, 0.9884, 0.6729], ["O", 0.6365, 0.9728, 0.8212], ["Ti", 0.7937, 0.5426, 0.8378], ["O", 0.6948, 0.2195, 0.9143], ["O", 0.5043, 0.0205, 0.9583], ["O", 0.737, 0.1569, 0.7674], ["O", 0.1902, 0.634, 0.9122], ["O", 0.6863, 0.6021, 0.752], ["Ta", 0.2802, 0.0108, 0.8828], ["O", 0.542, 0.2985, 0.7482], ["O", 0.1437, 0.8659, 0.6444], ["O", 0.1314, 0.6783, 0.7625], ["O", 0.6638, 0.3388, 0.9608], ["O", 0.5164, 0.1255, 0.831], ["O", 0.8073, 0.6919, 0.8596], ["O", 0.666, 0.8289, 0.7678], ["O", 0.208, 0.4496, 0.8116], ["O", 0.2866, 0.663, 0.6517], ["Ti", 0.6848, 0.4613, 0.733], ["Ta", 0.5624, 0.887, 0.9433], ["O", 0.8017, 0.6443, 0.9618], ["O", 0.6967, 0.3583, 0.6456], ["O", 0.9875, 0.9982, 0.6481], ["Ti", 0.4836, 0.4786, 0.8789], ["O", 0.3854, 0.732, 0.8378], ["Ta", 0.0559, 0.9399, 0.9314], ["O", 0.9189, 0.0397, 0.749], ["O", 0.6246, 0.8517, 0.9082], ["O", 0.55, 0.6569, 0.8636], ["O", 0.8181, 0.9461, 0.8599], ["O", 0.3445, 0.1767, 0.8613], ["Ta", 0.159, 0.1769, 0.672], ["Ti", 0.9607, 0.658, 0.769], ["O", 0.5486, 0.6621, 0.7014], ["O", 0.4239, 0.7217, 0.9608], ["Ti", 0.2334, 0.437, 0.7262], ["Ti", 0.5055, 0.9478, 0.7026], ["O", 0.907, 0.6424, 0.8063], ["Ta", 0.3303, 0.3132, 0.9385], ["O", 0.2986, 0.9062, 0.8542], ["O", 0.2961, 0.6279, 0.7247], ["O", 0.8387, 0.8321, 0.6888], ["O", 0.3668, 0.177, 0.9603], ["O", 0.8851, 0.8635, 0.9124], ["O", 0.717, 0.5289, 0.6938], ["Ta", 0.332, 0.7671, 0.7612], ["O", 0.3913, 0.2768, 0.8001], ["Ti", 0.0521, 0.3268, 0.7929], ["O", 0.9694, 0.1484, 0.6893], ["Ti", 0.0587, 0.6478, 0.931], ["O", 0.6454, 0.6015, 0.9083], ["N", 0.817, 0.1538, 0.6478], ["O", 0.9903, 0.8214, 0.7507], ["O", 0.1078, 0.9955, 0.6971], ["N", 0.8356, 0.4738, 0.7523], ["O", 0.9547, 0.1564, 0.8109], ["Ta", 0.4416, 0.9261, 0.8259], ["O", 0.5976, 0.4254, 0.8573], ["O", 0.5183, 0.3311, 0.9159], ["O", 0.5016, 0.9053, 0.7421], ["O", 0.252, 0.3033, 0.702], ["O", 0.1202, 0.8522, 0.902], ["Ti", 0.2089, 0.6532, 0.6861], ["O", 0.5513, 0.5906, 0.805], ["Ti", 0.8085, 0.0733, 0.8365], ["Ti", 0.6482, 0.1724, 0.6641], ["O", 0.8534, 0.676, 0.6471], ["O", 0.8821, 0.4783, 0.86], ["O", 0.3544, 0.4256, 0.8506], ["O", 0.855, 0.5138, 0.9169], ["O", 0.1261, 0.3001, 0.6469], ["Ti", 0.1532, 0.46, 0.9288], ["O", 0.3368, 0.4318, 0.9079], ["O", 0.0276, 0.6716, 0.6874], ["O", 0.6798, 0.3775, 0.8104], ["O", 0.5012, 0.4672, 0.9595], ["N", 0.0563, 0.5214, 0.9571], ["Ti", 0.488, 0.2697, 0.832], ["O", 0.391, 0.6592, 0.7814], ["O", 0.8073, 0.2016, 0.8607], ["O", 0.5973, 0.9628, 0.6674], ["O", 0.4233, 0.0422, 0.9071], ["O", 0.1976, 0.113, 0.9151], ["Ta", 0.3925, 0.5772, 0.8251], ["Ti", 0.9678, 0.3148, 0.6717], ["Ti", 0.7659, 0.3279, 0.781], ["O", 0.696, 0.8197, 0.6466], ["Ta", 0.6556, 0.6526, 0.6743], ["O", 0.5039, 0.1059, 0.6389], ["Ti", 0.3775, 0.2802, 0.7618], ["Ta", 0.009, 0.8239, 0.6718], ["O", 0.0173, 0.0057, 0.9646], ["Ti", 0.5579, 0.6418, 0.7674], ["Ta", 0.6927, 0.5043, 0.9359]]}, "definitions": "The barrier for holes is the channel's valence edge less the insulator's, and that for electrons is the insulator's conduction edge less the channel's. By our own rule, the glass's valence edge passes over one filled level for every 20 anions, which in oxides usually puts it 0.2 to 0.7 eV under the highest, and with nitrogen can put it further. Its conduction edge passes over up to as many empty levels that are spread over fewer than ten atoms.", "run_times": ["r²SCAN and HSE06 on the channel's crystal (4 atoms): 11 s on 16 vCPUs (Intel Xeon).", "melt, quench and vibrations of the glass with PET-MAD, 6 runs (102 atoms): 1,533 to 1,703 s each on 4 vCPUs (AMD EPYC).", "r²SCAN relaxation of the glass in the DFT code, 6 runs (102 atoms): 271 to 496 s each on 16 vCPUs (AMD EPYC, Intel Xeon).", "levels of the glass in the DFT code, once with HSE06 and twice with dielectric-dependent PBE0, 6 runs (102 atoms): 257 to 975 s each on 16 vCPUs (AMD EPYC, Intel Xeon).", "melt and quench of the insulator on the channel with PET-MAD, 10 runs (285 atoms): 601 to 1,487 s each on 16 vCPUs (AMD EPYC, Intel Xeon).", "r²SCAN relaxation of the stack in the DFT code, 10 runs (375 atoms): 484 to 1,054 s each on 16 vCPUs (AMD EPYC, Intel Xeon)."]}